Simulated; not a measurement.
{"formula": "Na2S2O3", "space_group": "P2_1/c", "property": "point defect", "of": {"defect": "C on O's site", "site": ["O", "4e", 0.1182, 0.0372, 0.824]}, "method": {"name": "r²SCAN supercell at one k-point, searched from several starting structures in PBEsol, corrected for its size, and set against HSE06's band edges", "program": "VASP 6.6.1, with our DFT code for the band edges and the permittivity, and pydefect 0.10.1 for the correction", "known_error": "Twenty-four acceptors' levels were 0.26 eV from measured ones on average, and mostly too deep; formation energies were 0.5 eV off for Schottky and Frenkel pairs, nearly all in halides, and a like calculation of neutral oxygen vacancies was 0.8 eV off."}, "notes": ["The remaining notes are on the crystal's structure and ground state.", "The gap in r²SCAN is typically 20 to 30% too narrow, by our tests."], "caution": "Some of these results are doubtful; see the notes after them.", "values": {"stable_charges": null, "transition_levels": null, "formation_energy_with_fermi_level_at_valence_band_top_eV": null, "formation_energy_with_fermi_level_in_mid_gap_eV": null}, "structure": {"cell": {"a": 8.48, "b": 8.077, "c": 6.4, "beta": 96.81}, "sites": [["Na", "4e", 0.0464, 0.1967, 0.1236], ["Na", "4e", 0.4177, 0.6261, 0.7046], ["S", "4e", 0.2331, 0.5479, 0.2044], ["S", "4e", 0.2883, 0.1047, 0.4753], ["O", "4e", 0.1182, 0.0372, 0.824], ["O", "4e", 0.1634, 0.7041, 0.1163], ["O", "4e", 0.3834, 0.5857, 0.3394]], "relaxed_in": "r²SCAN", "starting_structure": "a measured one from the Crystallography Open Database"}, "ground_state": {"method": "r²SCAN", "program": "our DFT code", "energy_above_hull_meV_per_atom": 44, "magnetic_order": "none"}, "notes_on_the_results": {"notes": ["Charges from +4 to −2 were calculated, in a supercell of 56 atoms whose images lie 10.0 Å apart. There, at one mean-value k-point, away from Γ, VASP relaxed 27 defect structures with PBEsol, and then, with r²SCAN, the best at each charge that the defect held. A relaxation stops, often at its first step in the second functional, once it is predicted to gain under 4 meV more in the first or 8 meV in the second, and that gain is counted. One that runs out of steps may have up to 50 meV left. The size correction (after Kumagai and Oba) uses a static permittivity of 5.3 to 6.7 by axis. Of three sites it is on the one that is lowest at a charge of −2, by 0.06 and 0.22 eV in PBEsol. Its other charges were started only there, and on another site its levels may differ.", "The band edges are HSE06's, by our DFT code, 5.7 eV apart. Aligned by the mean electrostatic potential, HSE06's valence-band top lies 0.55 eV below r²SCAN's, and its conduction-band bottom 0.29 eV above r²SCAN's, whose gap is 4.84 eV with the supercell's settings. Unless it is said below, a deep level stays put while those edges move, so its depth changes by that edge's shift.", "The defect's levels aren't settled, since at a charge of +4 and +3 the whole cell rearranged.", "The study goes on without counting those runs of the defect, so none of the numbers below is settled. That leaves no calculated state at a charge of +4, though one there may be stable. It may lie far lower, so any formation energy below may be far too high, and any charge beyond those that were calculated is a guess. As the Fermi level rises through the gap, the defect's charge goes from +2 to 0, then −1, then −2. (+2/0) lies 1.63 eV above the valence-band top and 4.06 eV below the conduction-band bottom. It takes more than one electron at once (negative U), and there the charge +1 lies 0.15 eV higher. (0/−1) lies 2.87 eV above the valence-band top and 2.81 eV below the conduction-band bottom. (−1/−2) lies 4.27 eV above the valence-band top and 1.42 eV below the conduction-band bottom.", "At a charge of −2, it has 2 S at 1.60 to 1.82 Å, where O had 1 S at 1.48 Å, and lies 0.6 Å off the site, and one S atom has moved 1.1 Å towards the defect's site. At a charge of −1, with one unpaired electron and 81% of the atoms' spin on one C and one S, it has 2 S at 1.69 to 1.73 Å, where O had 1 S at 1.48 Å, and lies 0.7 Å off the site, and one S atom has moved 1.2 Å towards the defect's site. At a charge of 0, it has 2 S at 1.63 to 1.77 Å, where O had 1 S at 1.48 Å, and lies 1.0 Å off the site, and one S atom has moved 1.2 Å towards the defect's site. At a charge of +2, it has 2 S at 1.65 to 1.68 Å, where O had 1 S at 1.48 Å (of which 1 S is now 2.91 Å away), and lies 2.2 Å off the site, and one S atom has moved 1.4 Å off its site.", "Formation energy, not settled: 4.27 eV with the Fermi level in mid-gap (1.02 eV at the valence-band top and 0.05 eV at the conduction-band bottom), under the conditions of growth that favour the defect most, with chemical potentials, counted from the elements at 0 K, of 0.00 eV for C and −2.39 eV for O, in equilibrium with elemental C, solid Na₂S₅ from the Materials Project, solid Na₂SO₄ from the Materials Project and solid NaS₂ from the Materials Project. These energies put the crystal 44 meV per atom above its competing phases of other formulas, so it is taken as level with them, which narrows the chemical potentials' range or fixes them.", "At a charge of −1 the defect can capture a hole from the valence-band top, which frees 2.87 eV. Its luminescence isn't settled, since its levels aren't, so these numbers are only for information. The atoms then move, by 4.7 amu^½ Å in mass-weighted distance, and give 1.07 eV to phonons, so the emission peaks at 1.80 eV. Of that relaxation, 0.41 eV is the correction for the cell's size, mostly for the ions' polarisation beyond it. The motion and its forces are only those within the cell. By the forces that set off that motion, the phonons' mean energy is 65 meV, and so the Huang–Rhys factor is 17. That makes the band 0.62 eV wide at half its height in the cold, and 0.67 eV at 300 K. The two states' parabolas cross 0.75 eV up, which is the classical barrier to capture without light. Any error in HSE06's gap passes into these energies.", "At a charge of +4, +3 and +2 at least one starting structure didn't settle, or rearranged the whole cell, and is left out.", "These further numbers aren't settled. States at a charge of +4 and +3 aren't counted, since the whole cell rearranged. If they are counted, then by r²SCAN's own states, at +4, +3, +2, +1, 0, −1 and −2, (+4/+2) lies 0.05 eV above the valence-band top, and the uncounted state at a charge of +3 misses being stable by 0.46 eV.", "At a charge of +2 it has moved so far that it is really an interstitial beside a vacancy. Only the nearest neighbours are listed, so longer bonds may be left out."]}, "run_times": {"this_property": ["Our DFT code, r²SCAN single point (28 atoms, 24 k-points): 21 s on 4 vCPUs (Intel Xeon).", "Our DFT code, HSE06 single point with band energies (28 atoms, 12 k-points, bands at 2 k-points): 82 s on 16 vCPUs (Intel Xeon).", "Our DFT code, r²SCAN single point with band energies (28 atoms, 54 k-points, bands at 4 k-points): 9 s on 16 vCPUs (Intel Xeon).", "Our DFT code, r²SCAN DFPT Γ-point phonons, permittivity and Born charges with their ground state (28 atoms, 24 k-points, further k-points of its own for the field's response): 1.9 min on 16 vCPUs (Intel Xeon).", "pydefect, finite-size charge corrections, 30 runs: 1 to 3 s each on 4 vCPUs, summing to 63 s.", "Its runs, timed or not, include those on the perfect crystal, and any on an element, but not those behind its hull of competing phases."]}}